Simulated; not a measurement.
{"formula": "LiDyO2", "space_group": "P2_1/c", "property": "band gap under pressure", "method": {"name": "r²SCAN, from cells of slightly less and more volume with the shape and atoms relaxed, at 0 K", "program": "our DFT code", "known_error": "In our tests of r²SCAN on nine mostly stiff crystals without moments, the gap's dE/d ln V was on average 1.0 eV from the measured one and its dE/dP 7 meV per GPa, though a soft crystal's error per GPa can be many times that; none of those tests used our PAW files with 4f in the core."}, "notes": ["With 4f held in the core, the band edges are those of the other electrons, and the real crystal may have a 4f level between them.", "The remaining notes are on the crystal's structure and ground state.", "A real form can lie above another if it is made at high pressure or temperature. DFT can also misrank two forms, as r²SCAN puts rutile above anatase, and hcp Co above bcc.", "Dy is calculated as trivalent, with its 4f electrons held in the core, so their moment and levels are left out. Its PAW file is pslibrary's, regenerated with an added f projector that was set by agreement with VASP.", "The gap in r²SCAN is usually too narrow, but the 4f levels that are left out, above all Pr's and Tb's, can really lie inside a wide gap, and make the real one narrower still."], "caution": "The crystal's structure or ground state is in some doubt; see the notes after the results.", "structure": {"cell": {"a": 6.207, "b": 6.085, "c": 6.314, "beta": 119.75}, "sites": [["Li", "4e", 0.2018, 0.1594, 0.4251], ["Dy", "4e", 0.2696, 0.6321, 0.526], ["O", "4e", 0.0491, 0.6068, 0.7365], ["O", "4e", 0.4834, 0.1784, 0.1436]], "relaxed_in": "r²SCAN", "starting_structure": "a calculated one from the Materials Project"}, "values": {"gap_slope_with_pressure_meV_per_GPa": 51.3, "gap_slope_with_log_volume_eV": -5.62, "least_direct_gap_slope_with_log_volume_eV": -5.59, "hydrostatic_bulk_modulus_GPa": 110}, "ground_state": {"method": "r²SCAN", "program": "our DFT code", "energy_above_hull_meV_per_atom": 13, "band_gap_eV": 4.65, "magnetic_order_without_4f_moments": "none"}, "notes_on_the_results": {"notes": ["With 2% less and more volume (steps of 0.02 in ln V), and the shape and atoms relaxed, the pressure changes by +2.25 and −2.14 GPa, which is a bulk modulus of 110 GPa. Each 1% of volume changes a by 0.54%, b by 0.22% and c by 0.49%, and the angles too.", "The r²SCAN gap changes by +114 meV when squeezed and by −111 meV when stretched, so dE/d ln V is −5.62 eV and dE/dP is 51.3 meV per GPa.", "The least direct gap changes by +114 meV when squeezed and by −109 meV when stretched, so its dE/d ln V is −5.59 eV and its dE/dP is 51.0 meV per GPa.", "The remaining notes are on the crystal's structure and ground state.", "The crystal lies 13 meV per atom above another structure of this formula, one from the Materials Project in space group Pnma."]}, "run_times": {"this_property": ["Our DFT code, r²SCAN relaxation in a fixed cell, 7 runs (16 atoms, 180 k-points): from 6 s (2 steps) to 23 s (5 steps) on 16 vCPUs (AMD EPYC), summing to 1.9 min.", "Our DFT code, r²SCAN single point with band energies, 3 runs (16 atoms, 48 k-points, bands at 68 k-points): 7 to 9 s each on 16 vCPUs (AMD EPYC), summing to 23 s.", "Together these used 36 vCPU-minutes."]}}